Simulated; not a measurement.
{"material": "amorphous SiO₂/largely crystalline HfO₂ with an oxide layer of 75% Ti and 25% Sn", "family": "dipole layers between amorphous silica and largely crystalline hafnia", "design": {"dopant": "Sn", "codopant": "Ti", "share": 75}, "added_cations_1e14_per_cm2": {"Sn": 1.81, "Ti": 5.44}, "method": "Learned potentials made this structure. NEP89 quenched the two films, and PET-MAD relaxed them, and then, with every mass set to 25 u, melted the middle of the stack at 5000 K, held it at 3200 K for 4.5 ps, cooled it to 1400 K in 9 ps and then to 100 K, and relaxed it. r²SCAN at 500 eV (PAW, Γ point, dipole correction) then relaxed it for up to 12 steps, towards 0.12 eV/Å. Atoms tagged 0 stayed where the potentials put them, and those tagged 2 moved as one body. The undoped stacks' and crystalline oxides' values were calculated beforehand in the DFT code, with the same PAW files. A threshold shift is the vacuum step of a blank, which is the same stack with a layer of HfO₂, less this stack's.", "check_against_measurements": "This method missed its check: for six elements, differences between mean shifts were 0.32 V off, where 0.25 was allowed and predicting no change gives 0.44. That supports a large change's direction, and not its size. The other quantities are unchecked. No measured shift was compared for Sn. Measured with Ti alone, in other stacks: about +0.25 V for 1 nm of its oxide (Maeng et al., Applied Physics Letters 96, 082905, 2010).", "limits": "There is no silicon channel, gate metal or fixed charge, and the layer was put at the interface by hand. The potentials have no explicit long-range electrostatics. PET-MAD's energies favour large dipoles more than r²SCAN's do, so it probably exaggerates differences between layers. The slab's free faces can set its gap. The melt's height is fixed by an assumed volume for each oxide, which the added thickness mostly repeats.", "note": "This is one small glass. Its step scatters from glass to glass by 0.6 to 1.2 V, depending on the layer, so only the mean of many is a prediction. A state's shares are as the DFT code divides it among the atoms, and another division would give other shares.", "zero_of_the_shifts": "The blank only adds HfO₂ to HfO₂, which should shift nothing, yet its vacuum step lies 0.26 ± 0.05 V from that of the stack with no layer, for an unknown cause. So the zero of these shifts is unsure by about that much, and those from the blank were mostly more negative than the measured ones. This layer's mean shift is negative from the blank and positive from the stack with no layer, so the calculation doesn't show which way it moves a threshold.", "threshold_shift_of_all_cells_V": {"mean": -0.15, "standard_error": 0.065, "cells": 123, "mean_from_the_stack_with_no_layer": 0.126}, "r2SCAN": {"vacuum_step_hafnia_less_silica_eV": -1.717, "slab_gap_eV": 3.178, "highest_filled_state_shares": {"O": 0.95, "Si": 0.0, "Hf": 0.03, "Sn": 0.0, "Ti": 0.01}, "lowest_empty_state_shares": {"O": 0.19, "Si": 0.0, "Hf": 0.04, "Sn": 0.01, "Ti": 0.77}, "threshold_shift_V": 0.125, "largest_force_left_eV_per_angstrom": 0.072, "dopants": {"Sn": {"effective_coordination_number": 4.71, "oxygen_bond_angstrom": 2.001, "share_of_its_oxygens_on_Si": 0.1, "share_of_its_oxygens_on_Hf": 0.6}, "Ti": {"effective_coordination_number": 4.49, "oxygen_bond_angstrom": 1.882, "share_of_its_oxygens_on_Si": 0.04, "share_of_its_oxygens_on_Hf": 0.86}}, "Si_O_Si_bridges": 47, "oxygens_on_one_Si": 2, "O_O_bonds": 0}, "structure_from_the_learned_potentials": {"cell_angstrom": [10.5, 10.5, 29.0], "elements": "O O O Si O O Si O O Si Si Si O O Si Si O Si O Si O Si Si Si O O Si O Si O O O Si Si O O Si O O Si O O Si O O O O O O O O O O Si O Si Si O O Si O O O O O O O O Si O O O O O O O Hf Hf Hf Hf Hf Hf O Hf O Hf O O O O Hf O Hf O O O Hf O O Hf O O O O O O Hf Hf O O O O Hf Hf O O O O O O O O O O Hf O O O O O Hf Hf Hf Hf O Hf O Hf O O O O O Hf Sn O Ti Ti Ti O O Ti O O Ti O O O O O O O O Sn O O O Ti", "tags": "100100001000001110111101111100100010100001000010111100110001100001110101211222212111111212221122221122111111212121212111212221212211222212121221111111111111111111111111", "positions_angstrom": [[1.432, 10.275, 12.644], [1.394, 6.51, 7.402], [8.62, 4.161, 5.144], [0.411, 6.574, 10.97], [8.257, 10.079, 8.684], [5.277, 7.773, 5.616], [3.845, 8.242, 6.184], [9.301, 0.424, 6.582], [5.107, 8.348, 10.128], [4.896, 7.31, 8.895], [1.675, 0.043, 8.77], [8.517, 4.153, 8.272], [9.757, 8.275, 7.316], [2.667, 0.768, 7.733], [8.437, 9.989, 10.328], [7.033, 2.26, 11.016], [5.69, 2.36, 11.932], [6.628, 7.547, 6.47], [4.236, 5.971, 9.568], [2.734, 0.193, 11.788], [4.046, 2.239, 9.883], [7.458, 7.561, 12.239], [4.367, 3.67, 6.187], [4.705, 8.3, 11.719], [10.013, 10.082, 10.753], [9.836, 5.511, 11.584], [8.358, 4.971, 11.166], [0.476, 7.916, 11.881], [2.022, 5.938, 6.019], [6.277, 7.185, 8.037], [7.999, 8.573, 11.052], [3.202, 4.806, 6.052], [3.911, 0.792, 6.722], [8.727, 9.536, 7.234], [6.549, 2.582, 9.487], [3.847, 7.892, 7.788], [0.11, 9.479, 12.154], [3.892, 2.138, 5.764], [4.679, 3.568, 7.776], [0.535, 7.675, 8.122], [0.061, 2.708, 6.313], [7.427, 0.714, 15.522], [7.195, 4.681, 5.815], [7.486, 8.92, 6.402], [1.434, 8.998, 8.366], [0.747, 5.16, 5.302], [8.387, 7.263, 13.538], [3.81, 9.864, 5.941], [10.469, 7.056, 9.498], [7.666, 0.766, 11.01], [6.023, 8.184, 12.644], [7.356, 3.682, 17.901], [7.202, 4.192, 7.352], [10.064, 4.243, 5.964], [7.245, 6.049, 11.643], [3.437, 5.72, 10.983], [5.148, 2.332, 8.705], [7.341, 6.294, 5.753], [0.371, 0.977, 8.569], [4.172, 2.689, 11.438], [2.311, 0.076, 10.239], [2.702, 7.331, 5.43], [9.688, 4.899, 7.415], [8.979, 2.593, 8.389], [5.714, 4.137, 5.337], [1.825, 5.797, 10.85], [3.828, 4.266, 11.584], [8.28, 4.999, 9.573], [9.943, 1.676, 7.437], [3.822, 6.961, 11.949], [5.21, 1.019, 7.718], [3.938, 9.661, 12.099], [9.957, 0.832, 23.856], [1.108, 1.658, 18.214], [1.188, 9.293, 18.318], [1.208, 3.226, 21.84], [2.96, 4.643, 22.321], [1.208, 1.98, 23.428], [8.213, 7.225, 23.431], [6.869, 9.552, 16.802], [6.46, 4.644, 22.32], [8.185, 2.855, 19.664], [8.252, 9.327, 18.305], [6.468, 5.512, 18.442], [6.137, 0.853, 17.619], [1.021, 7.928, 19.747], [6.512, 4.484, 20.209], [8.219, 8.474, 21.848], [4.725, 4.207, 18.277], [1.209, 5.753, 22.04], [9.96, 9.889, 22.334], [1.211, 8.475, 21.848], [0.908, 3.285, 19.471], [1.016, 5.944, 18.923], [9.964, 8.521, 23.81], [2.959, 8.523, 23.804], [8.209, 1.978, 23.426], [2.957, 3.276, 23.796], [8.52, 1.536, 18.04], [2.075, 10.351, 16.727], [9.958, 3.274, 23.801], [4.708, 0.505, 22.037], [9.939, 9.556, 20.243], [6.214, 1.986, 19.968], [3.675, 6.536, 14.867], [3.138, 9.108, 15.688], [3.741, 2.517, 17.122], [0.707, 3.024, 16.08], [4.711, 5.757, 22.033], [9.697, 4.366, 20.081], [6.457, 3.274, 23.792], [2.906, 4.335, 20.208], [2.957, 9.891, 22.33], [4.804, 8.069, 19.763], [2.964, 6.08, 23.849], [3.7, 0.561, 17.542], [8.211, 0.501, 22.042], [6.701, 7.127, 19.794], [1.262, 4.482, 14.921], [2.264, 3.906, 17.545], [2.959, 0.835, 23.852], [0.607, 7.783, 14.517], [1.207, 0.503, 22.043], [4.706, 3.231, 21.837], [6.458, 9.892, 22.329], [6.369, 9.658, 20.282], [6.461, 6.081, 23.848], [8.644, 8.961, 15.741], [8.215, 3.226, 21.84], [8.212, 5.754, 22.037], [10.042, 0.343, 18.6], [4.943, 0.4, 19.282], [4.707, 1.981, 23.422], [4.712, 7.227, 23.427], [9.96, 6.079, 23.853], [9.96, 4.64, 22.325], [9.568, 7.17, 19.54], [1.211, 7.226, 23.432], [5.432, 2.821, 16.093], [6.462, 8.523, 23.801], [3.486, 9.749, 20.146], [4.71, 8.479, 21.845], [6.456, 0.834, 23.85], [3.039, 5.602, 18.498], [9.304, 0.371, 14.929], [8.047, 3.419, 11.571], [9.79, 5.702, 18.068], [9.414, 7.512, 15.032], [6.992, 2.166, 16.753], [2.979, 7.161, 19.898], [3.146, 1.706, 12.212], [4.207, 7.697, 16.13], [2.496, 6.923, 17.058], [10.241, 6.34, 16.374], [8.169, 8.346, 19.848], [9.506, 9.806, 13.299], [5.215, 9.123, 18.109], [5.946, 8.147, 15.793], [9.97, 1.849, 20.054], [0.06, 0.154, 16.442], [9.753, 2.294, 14.95], [8.074, 6.217, 17.608], [2.325, 1.797, 15.798], [1.716, 6.327, 15.322], [10.206, 3.894, 17.707], [4.814, 6.656, 18.022], [3.718, 2.077, 19.314], [4.845, 3.31, 19.96]]}, "structure_after_r2SCAN": {"cell_angstrom": [10.5, 10.5, 29.0], "elements": "O O O Si O O Si O O Si Si Si O O Si Si O Si O Si O Si Si Si O O Si O Si O O O Si Si O O Si O O Si O O Si O O O O O O O O O O Si O Si Si O O Si O O O O O O O O Si O O O O O O O Hf Hf Hf Hf Hf Hf O Hf O Hf O O O O Hf O Hf O O O Hf O O Hf O O O O O O Hf Hf O O O O Hf Hf O O O O O O O O O O Hf O O O O O Hf Hf Hf Hf O Hf O Hf O O O O O Hf Sn O Ti Ti Ti O O Ti O O Ti O O O O O O O O Sn O O O Ti", "tags": "100100001000001110111101111100100010100001000010111100110001100001110101211222212111111212221122221122111111212121212111212221212211222212121221111111111111111111111111", "positions_angstrom": [[1.401, 10.3, 12.655], [1.394, 6.51, 7.402], [8.62, 4.161, 5.144], [0.397, 6.602, 10.982], [8.257, 10.079, 8.684], [5.277, 7.773, 5.616], [3.845, 8.242, 6.184], [9.301, 0.424, 6.582], [5.087, 8.36, 10.121], [4.896, 7.31, 8.895], [1.675, 0.043, 8.77], [8.517, 4.153, 8.272], [9.757, 8.275, 7.316], [2.667, 0.768, 7.733], [8.42, 9.993, 10.325], [7.024, 2.267, 11.011], [5.684, 2.38, 11.932], [6.628, 7.547, 6.47], [4.235, 5.972, 9.566], [2.706, 0.197, 11.793], [4.049, 2.23, 9.883], [7.428, 7.57, 12.208], [4.367, 3.67, 6.187], [4.684, 8.31, 11.707], [9.984, 10.093, 10.781], [9.826, 5.527, 11.59], [8.355, 4.975, 11.165], [0.435, 7.934, 11.914], [2.022, 5.938, 6.019], [6.277, 7.185, 8.037], [7.981, 8.568, 11.024], [3.202, 4.806, 6.052], [3.911, 0.792, 6.722], [8.727, 9.536, 7.234], [6.547, 2.595, 9.485], [3.847, 7.892, 7.788], [0.07, 9.504, 12.191], [3.892, 2.138, 5.764], [4.679, 3.568, 7.776], [0.535, 7.675, 8.122], [0.061, 2.708, 6.313], [7.285, 0.806, 15.549], [7.195, 4.681, 5.815], [7.486, 8.92, 6.402], [1.434, 8.998, 8.366], [0.747, 5.16, 5.302], [8.344, 7.31, 13.523], [3.81, 9.864, 5.941], [10.469, 7.075, 9.506], [7.634, 0.762, 11.004], [6.007, 8.208, 12.624], [7.186, 3.776, 17.937], [7.202, 4.192, 7.352], [10.064, 4.243, 5.964], [7.232, 6.049, 11.637], [3.426, 5.725, 10.975], [5.148, 2.332, 8.705], [7.341, 6.294, 5.753], [0.371, 0.977, 8.569], [4.161, 2.689, 11.434], [2.293, 0.076, 10.244], [2.702, 7.331, 5.43], [9.688, 4.899, 7.415], [8.979, 2.593, 8.389], [5.714, 4.137, 5.337], [1.816, 5.833, 10.861], [3.799, 4.263, 11.571], [8.28, 5.0, 9.573], [9.943, 1.676, 7.437], [3.831, 6.957, 11.943], [5.21, 1.019, 7.718], [3.902, 9.656, 12.104], [9.798, 0.922, 23.891], [0.958, 1.743, 18.252], [1.025, 9.376, 18.34], [1.048, 3.315, 21.875], [2.801, 4.732, 22.356], [1.048, 2.07, 23.463], [8.054, 7.314, 23.466], [6.703, 9.658, 16.828], [6.3, 4.733, 22.355], [8.022, 2.952, 19.695], [8.084, 9.427, 18.324], [6.311, 5.618, 18.46], [5.986, 0.962, 17.648], [0.853, 8.032, 19.782], [6.339, 4.602, 20.237], [8.06, 8.564, 21.883], [4.569, 4.309, 18.304], [1.05, 5.843, 22.076], [9.801, 9.978, 22.369], [1.052, 8.564, 21.882], [0.745, 3.375, 19.493], [0.855, 6.069, 18.933], [9.804, 8.611, 23.845], [2.8, 8.612, 23.839], [8.049, 2.067, 23.461], [2.798, 3.365, 23.831], [8.361, 1.644, 18.077], [1.917, 10.444, 16.765], [9.799, 3.363, 23.836], [4.549, 0.594, 22.072], [9.775, 9.647, 20.272], [6.062, 2.1, 20.01], [3.504, 6.647, 14.792], [2.971, 9.186, 15.73], [3.584, 2.605, 17.163], [0.536, 3.098, 16.117], [4.551, 5.847, 22.068], [9.541, 4.463, 20.106], [6.297, 3.364, 23.827], [2.752, 4.435, 20.24], [2.798, 9.981, 22.365], [4.644, 8.166, 19.791], [2.804, 6.17, 23.884], [3.536, 0.643, 17.576], [8.052, 0.59, 22.076], [6.551, 7.228, 19.817], [1.112, 4.551, 14.96], [2.1, 3.978, 17.601], [2.799, 0.924, 23.887], [0.491, 7.937, 14.57], [1.047, 0.592, 22.078], [4.547, 3.32, 21.872], [6.299, 9.981, 22.364], [6.22, 9.759, 20.319], [6.301, 6.17, 23.883], [8.477, 9.062, 15.745], [8.055, 3.315, 21.874], [8.052, 5.843, 22.072], [9.875, 0.446, 18.629], [4.801, 0.5, 19.318], [4.548, 2.07, 23.457], [4.552, 7.316, 23.462], [9.8, 6.168, 23.888], [9.801, 4.73, 22.36], [9.399, 7.275, 19.543], [1.051, 7.315, 23.467], [5.274, 2.912, 16.125], [6.302, 8.612, 23.836], [3.335, 9.855, 20.178], [4.55, 8.569, 21.88], [6.297, 0.924, 23.885], [2.875, 5.695, 18.522], [9.153, 0.454, 14.939], [8.049, 3.419, 11.568], [9.639, 5.813, 18.075], [9.288, 7.627, 15.045], [6.842, 2.274, 16.763], [2.81, 7.269, 19.904], [3.142, 1.703, 12.216], [4.032, 7.764, 16.102], [2.359, 6.936, 17.022], [10.098, 6.425, 16.362], [8.002, 8.456, 19.882], [9.462, 9.865, 13.334], [5.08, 9.235, 18.163], [5.77, 8.24, 15.836], [9.807, 1.943, 20.085], [-0.11, 0.275, 16.474], [9.586, 2.375, 14.968], [7.915, 6.307, 17.621], [2.158, 1.884, 15.851], [1.554, 6.408, 15.29], [10.058, 3.998, 17.731], [4.654, 6.762, 18.054], [3.581, 2.184, 19.327], [4.687, 3.427, 19.992]]}, "run_times": ["melt and quench of 2 cells with the learned potential PET-MAD, 64 runs (168 atoms): 2,200 to 5,316 s each on 4 vCPUs (AMD EPYC, Intel Xeon).", "r²SCAN relaxation, 128 runs (168 atoms): 105 to 1,274 s each on 16 vCPUs (AMD EPYC, Intel Xeon).", "HSE06 single point, 4 runs (168 atoms): 670 to 1,073 s each on 16 vCPUs (AMD EPYC, Intel Xeon)."]}